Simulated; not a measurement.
{"formula": "YbNiAl", "space_group": "P-62m", "property": "electron–phonon coupling and superconductivity", "method": {"name": "Harmonic phonons and their coupling to the electrons by linear response in r²SCAN, without spin–orbit coupling, and then the isotropic Eliashberg equations, with an assumed μ* of 0.13, the conventional value (arXiv:cond-mat/9604124), which we take at the phonons' root mean square energy", "program": "dft", "known_error": "In our tests on 39 superconductors it gave 0.3 to 5.5 times the measured transition temperature, and typically 1.3 times, on 20 its λ was typically 1.5 times the value inferred from experiment, and a few metals that hardly superconduct, or don't, got transitions of up to 12 K, but no crystal in those tests has f electrons among its bands."}, "notes": ["The mesh of phonons stands for a supercell 12 Å wide. The electrons' smearing of 0.4 eV, with which the phonons were calculated, can hide a weak charge-density wave. For the sums over the Fermi surface, the phonons and their coupling were interpolated onto a much denser mesh.", "The anisotropic transition temperature is from equations that let the gap vary over the Fermi surface, and follow the density of states away from the Fermi level.", "r²SCAN treats the f electrons of Yb as ordinary band electrons, which is wrong where they are nearly localised. Their repulsion, which is left out, makes them heavier, and can break pairs or bind them without phonons, so the real heat capacity and transition may be quite different. Spin–orbit coupling is left out, which may matter with Yb.", "A transition temperature of zero means that none was found down to 0.1 K.", "The remaining notes are on the crystal's structure and ground state.", "r²SCAN binds trivalent Yb too weakly, by about 0.6 eV for each Yb atom beyond its usual error, and divalent YbCl₂ by 0.4, in our tests against measurement. It also puts Yb's filled 4f levels too high, which narrows the gap of a compound of divalent Yb or closes it."], "caution": "The crystal's structure or ground state is in some doubt; see the notes after the results.", "structure": {"cell": {"a": 6.842, "c": 3.886}, "sites": [["Yb", "3f", 0.4173, 0, 0], ["Ni", "1a", 0, 0, 0], ["Ni", "2d", "1/3", "2/3", 0.5], ["Al", "3g", 0.7629, 0, 0.5]], "relaxed_in": "r²SCAN", "starting_structure": "a calculated one from the Materials Project"}, "values": {"electron_phonon_coupling_lambda": 0.34, "lambda_by_the_element_that_moves": {"Yb": 0.12, "Ni": 0.14, "Al": 0.07}, "three_lowest_branches_share_of_lambda_percent": 17, "most_strongly_coupled_share_of_the_zone_that_gives_half_of_lambda_percent": 36, "superconducting_temperature_K": 0.0, "superconducting_temperature_at_other_mu_star_K": {"0.10": 0.2, "0.16": 0}, "superconducting_temperature_anisotropic_K": 0.14, "sommerfeld_coefficient_with_phonon_enhancement_mJ_per_K2_per_mol_of_formula_units": 12, "states_of_both_spins_at_fermi_level_per_eV_per_atom": 1.23, "plasma_energy_eV": 3.1, "root_mean_square_fermi_speed_1e6_m_per_s": 0.23, "coupling_weighted_logarithmic_mean_phonon_energy_meV": 15, "coupling_weighted_root_mean_square_phonon_energy_meV": 18, "lambda_times_mean_square_phonon_energy_meV2": 120, "phonon_energy_below_which_half_of_lambda_lies_meV": 16, "highest_phonon_energy_meV": 39}, "ground_state": {"method": "r²SCAN", "program": "dft", "energy_above_hull_meV_per_atom": 33, "magnetic_order": "none"}, "notes_on_the_results": {"notes": ["With an eighth of the points on the mesh for the Fermi surface, λ comes out 1% lower. The density of states on the mesh for the Fermi surface is 7% below the converged one, so λ is probably about as much too low. The figure that is given for the states at the Fermi level is the converged one, and not the mesh's. There were 2 runs, in which the phonons' mesh, the k-points and the Fermi surface's mesh stood for supercells of the following widths. At 12, 35 and 93 Å, the Fermi surface wasn't well resolved, and λ was 0.34. The run at 12, 35 and 140 Å gave this result. The phonons' own mesh wasn't refined. At q = (0, 0, 0.5) and q = (0.5, 0, 0.5) in the reciprocal axes of the cell that is given, where a distortion would double the primitive cell, the phonons are merely interpolated, so an instability there could be missed.", "The remaining notes are on the crystal's structure and ground state.", "Another structure of this formula, one built by analogy with a form of YbNiGa, in space group Pnma, lies 31 meV per atom below the crystal.", "Spin–orbit coupling takes the ground state's density of states at the Fermi level from 1.10 to 1.69 per eV per atom. So large a change may come from a sharp peak, and is then unreliable."]}, "run_times": {"this_property": ["r²SCAN single point, 2 runs (9 atoms): 11 s (96 k-points) and 23 s (637 k-points) on 4 vCPUs (Intel Xeon).", "r²SCAN relaxation (9 atoms, 360 k-points, 6 steps): 46 s on 4 vCPUs (Intel Xeon).", "r²SCAN relaxation (9 atoms, 637 k-points, 5 steps): 23 s on 16 vCPUs (Intel Xeon).", "r²SCAN DFPT electron–phonon coupling with its ground state, Boltzmann resistivity and Eliashberg equations, 2 runs (9 atoms, 324 k-points, 12-point q-mesh): 21 min (6,144-point fine k- and q-mesh) and 33 min (20,736-point fine k- and q-mesh) on 60 vCPUs (Intel Xeon).", "Together these used 54 vCPU-hours."]}}